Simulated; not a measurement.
{"formula": "Ba2La2MnW2O12", "space_group": "R-3m", "property": "lattice thermal conductivity", "of": {"temperature_K": 300}, "method": {"name": "harmonic phonons by finite displacements in r²SCAN+U", "program": "Our DFT code for the forces and phonopy 4.13 for the interpolation, with our own scripts for the force constants and sums", "known_error": "In our tests of r²SCAN, 11 of 136 crystals with a measured structure had an imaginary mode, and in 7 crystals whose lowest mode was at 20i to 73i cm⁻¹, VASP's lay within 9 cm⁻¹ of it."}, "notes": ["Its magnetic state has less symmetry than its space group, as has any distortion that comes with it, which can split modes, and where it makes two kinds of one named point, the softer is listed.", "The values leave out spin–orbit coupling.", "The remaining notes are on the crystal's structure and ground state.", "In our tests on oxides of divalent Mn or Ni, the gap in r²SCAN with a U was mostly too narrow, by up to 1.8 eV.", "r²SCAN+U can choose the wrong magnetic order, or give one to a crystal that really has none."], "caution": "Some of these results are doubtful; see the notes after them.", "values": {"conductivity_W_per_m_K": null}, "structure": {"cell": {"a": 5.719, "c": 27.394}, "sites": [["Ba", "6c", 0, 0, 0.1336], ["La", "6c", 0, 0, 0.2942], ["Mn", "3a", 0, 0, 0], ["W", "6c", 0, 0, 0.4202], ["O", "18h", 0.1517, 0.8483, 0.6277], ["O", "18h", 0.1655, 0.8345, 0.4513]], "relaxed_in": "r²SCAN+U (U = 1.7 eV on Mn and 3 eV on W)", "starting_structure": "a calculated one from the Materials Project"}, "ground_state": {"method": "r²SCAN+U", "program": "our DFT code", "energy_above_hull_meV_per_atom": 41, "magnetic_order": "antiferromagnetic"}, "notes_on_the_results": {"notes": ["No conductivity was calculated, since the Boltzmann equation needs every phonon to be real.", "There are imaginary modes at 6 of the 6 wavevectors that were calculated. The lowest calculated mode is 198i cm⁻¹ at Γ. It has 100% of its kinetic energy on O, and moves the atoms mostly perpendicular to c. O moves furthest. So the crystal would distort at 0 K, unless zero-point motion prevents it. Heat can make such a structure stable, which harmonic phonons can't show."]}, "run_times": {"this_property": ["Our DFT code, r²SCAN+U single point, 151 runs (spin-polarised): from 55 s (38 atoms, 60 k-points) to 10 min (76 atoms, 30 k-points) on 16 vCPUs, summing to 6.9 h.", "Our DFT code, PBEsol+U single point (38 atoms, 16 k-points, spin-polarised): 37 s on 4 vCPUs (AMD EPYC).", "Our DFT code, PBEsol+U single point (38 atoms, 80 k-points, spin-polarised): 23 s on 16 vCPUs (AMD EPYC).", "Our DFT code, PBEsol+U relaxation (38 atoms, 16 k-points, spin-polarised, 10 steps): 23 s on 16 vCPUs (AMD EPYC).", "Our DFT code, PBEsol+U single point with band energies, 3 runs (38 atoms, 80 k-points, spin-polarised): from 22 s (bands at 10 k-points) to 44 s (bands at 64 k-points) on 16 vCPUs (AMD EPYC), summing to 1.7 min.", "Our DFT code, PBEsol+U DFPT permittivity and Born charges with their ground state (38 atoms, 36 k-points, 48-point k-mesh for the field's response in a reduced basis, spin-polarised): 15 min on 32 vCPUs (AMD EPYC).", "phonopy, phonon spectrum and thermal properties from given force constants (19 atoms): 8 s on 4 vCPUs (AMD EPYC).", "phonopy, phonon density of states from given force constants (19 atoms): 4 s on 4 vCPUs (AMD EPYC).", "Together these used 119 vCPU-hours."]}}